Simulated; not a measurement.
{"formula": "Tl3SrCd2F9", "space_group": "P-3m1", "property": "spin–orbit splittings at the band edges", "method": {"name": "r²SCAN with spin–orbit coupling", "program": "dft", "known_error": "In our tests on 11 semiconductors with no atom heavier than tellurium, r²SCAN's split-off energies were typically 5% under the measured ones (in Carrier and Wei, arXiv:cond-mat/0403409), while its gaps are usually too narrow, and its spin splittings have had only one test against measurement (Sakano et al., arXiv:1205.3005)."}, "notes": ["The bands, and so the gap, were made self-consistent with spin–orbit coupling, with no atom moved.", "The crystal has an inversion, which with time reversal keeps every level twofold, so no band's spins are split.", "The remaining notes are on the crystal's structure and ground state.", "Without spin–orbit coupling, the gap in r²SCAN of a halide of Tl or Pb is typically about 10% too narrow.", "With spin–orbit coupling a gap in r²SCAN is usually too narrow, so it needn't be nearer the real one than the gap without."], "structure": {"cell": {"a": 6.294, "c": 8.096}, "sites": [["Tl", "1a", 0, 0, 0], ["Tl", "2d", "1/3", "2/3", 0.2678], ["Sr", "1b", 0, 0, 0.5], ["Cd", "2d", "1/3", "2/3", 0.8327], ["F", "3e", 0.5, 0, 0], ["F", "6i", 0.163, 0.837, 0.6943]], "relaxed_in": "r²SCAN", "starting_structure": "a calculated one from the Alexandria database"}, "values": {"r²SCAN_gap_without_the_coupling_eV": 4.57, "r²SCAN_gap_with_the_coupling_eV": 4.38, "valence_top_at": "H", "conduction_bottom_at": "L", "valence_spin_splitting_meV": 0, "valence_spin_splitting_coefficient_α_eV_Å": 0, "conduction_spin_splitting_meV": 0, "conduction_spin_splitting_coefficient_α_eV_Å": 0}, "ground_state": {"method": "r²SCAN", "program": "dft", "energy_above_hull_meV_per_atom": 47, "magnetic_order": "none"}, "notes_on_the_results": {"notes": ["Without the coupling, neither edge is a threefold level that lies clear of the other bands, so no split-off energy is given."]}, "run_times": {"this_property": ["r²SCAN+SOC single point with band energies (15 atoms, 36 k-points, with a search for the band edges over many further k-points): 15 s on 16 vCPUs (Intel Xeon)."]}}